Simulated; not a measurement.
{"film": "amorphous In–Ga oxide (In:Ga = 1:5)", "defect": "one added H", "method": "Plane-wave PAW DFT in VASP 6.6.1, with the potentials In_d, Ga_d_GW, Zn, O and H, at 450 eV, in a periodic amorphous cell of about 72 metal atoms, made self-consistent at the one k-point (¼, ¼, ¼). Each run begins with a rough one in PBEsol, which in a charged cell gives a BRMIX warning, as it starts from neutral atoms. Every run is a single point at a structure that r²SCAN relaxed in our DFT code, in a cell that a learned potential had quenched. A defect's structure is a minimum from a search about one site. It needn't be the lowest there, nor its charge the stable one. The cell has one defect for about 100 O, and a uniform background cancels any charge. Its O are matched to the perfect film's by the least movement, which also names any vacant site, and a distance from the defect is from the nearest of that site and its H. r²SCAN and LAK are meta-GGAs, and HSE06 is a screened hybrid. A quadrupole coupling, as NMR sees it, is C_Q = eQV_zz/h, where V_zz is the largest principal value in size of the electric field gradient at the nucleus, with the atoms at rest and no spin. η is that tensor's asymmetry, from 0 to 1, and near 1 the sign of C_Q means little. Q is 2.85783 for ²H, −25.58 for ¹⁷O, 772 for ¹¹⁵In, 107 for ⁷¹Ga and 122 for ⁶⁷Zn, in mb (Pyykkö, Mol. Phys. 116, 1328, 2018), the last good to 8%. The cores are frozen, so their polarisation is left out. The atoms described are any H, any hydroxyl's O, the nearest metal to any H on metal and, where electrons are trapped, the nearby metal or pair of metals whose spheres gain most s electrons in r²SCAN. Beside an H, those must also match the metals that hold the electrons in our DFT code. If that leaves no O or no metal, the most changed one is added, which is that within 4 Å whose 1s level the defect moves most, up or down. In, Ga and Zn count as bonded to O within 2.65, 2.35 and 2.5 Å, and to H within 2.45, 2.2 and 2.25, and H to O within 1.3.", "film's_making": "The film is modelled by 8 cubic, periodic and stoichiometric cells of 180 atoms, with no surface and no hydrogen of their own. A learned potential cooled each from a melt, at 10 K/ps from 1,900 to 700 K, at no pressure. r²SCAN relaxed the cells to zero pressure, though a cube keeps a shear stress of about 1 GPa, and aged them: it put a vacancy (neutral, and +2) or a proton at each O, or a hydride beside each metal atom, relaxed, undid that and relaxed again, and kept any form that was over 0.04 eV lower with no O–O or metal–metal bond. A wider search can still find lower ones. A sputtered or ALD film isn't made so, and its structure may differ.", "known_errors": "Against PySCF's r²SCAN with all electrons in 11 small molecules, the gradients at In, Ga and Zn were on average 10 to 12% too small with the usual potentials, and 2 to 4% with semicore ones, which free the next s and p shells. With either they were about 4% too small at O, and 3% too large at H. In four cells of amorphous InGaZnO₄, semicore potentials raised In's by 10%, Ga's by 9% and Zn's by 4%. No value here is corrected for that. In five defects' cells with the usual potentials, a cutoff of 600 eV or four k-points moved an element's in r²SCAN by under 1% on average. No larger cell was tried, and no second code has repeated a film.", "lab_check": "Against seven measured couplings of Zn, Ga and O in crystalline oxides and hydroxides, r²SCAN's median miss was 20%, which misses our bar of 15%, LAK's 20% and HSE06's 18%. r²SCAN's were 20 to 26% too small at three Ga, 43% at the one Zn, and up to 17% too large at three O. With semicore potentials, which we tried afterwards, its median miss was 18%. We found none at In or H, or in a film.", "series": "Quadrupole couplings: added H atoms in amorphous In–Ga oxide (In:Ga = 1:5)", "cell": {"name": "cell 7, site 80", "atoms_with_no_defect": "In12 Ga60 O108", "side_Å": 12.94, "film's_density_g/cm³": 5.5}, "charge": "−1", "hydrogen_is": "H on metal", "atoms_within_4_Å_of_the_defect_or_described_below,_by_their_numbers_in_this_cell,_xyz_in_Å": "H 180: 0.00 0.00 0.00; Ga 69: 0.11 0.58 -1.51; In 3: 0.64 0.94 1.67; O 151: -0.95 2.10 -1.23; O 136: 2.43 0.91 0.54; O 72: 1.18 -2.15 1.02; O 132: -0.70 -0.72 -2.54; O 109: -0.67 -0.29 2.64; O 129: -2.80 0.17 -0.50; O 80: 1.82 0.91 -2.07; In 8: -2.43 -1.56 -1.68; O 135: 0.79 3.02 1.37; Ga 17: 3.26 0.17 -1.06; Ga 27: 0.32 -3.48 0.09; Ga 60: -2.80 1.99 -1.06; In 5: 0.16 -2.16 2.90; O 150: -1.40 -3.35 -0.65; O 172: 3.45 -1.58 -0.41; Ga 48: 3.06 -1.83 1.47; Ga 46: -3.83 -0.60 0.79", "about_this_form": ["This form came from a search for H on metal, which usually isn't the lowest at this charge: in r²SCAN a hydroxyl beside a metal–metal bond is often lower."], "nuclei": [{"nucleus": "²H of atom 180", "is": "an H on metal", "neighbours_(and_how_many_O_each_metal_has)": "Ga at 1.62 Å (3 O), In at 2.02 Å (4 O); nearest O at 2.61 and 2.65 Å", "C_Q_MHz": {"r²SCAN": 0.072, "LAK": 0.075, "HSE06": 0.073}, "η": {"r²SCAN": 0.29, "LAK": 0.29, "HSE06": 0.3}}, {"nucleus": "¹⁷O of atom 109", "is": "the most changed O within 4 Å", "neighbours_(and_how_many_O_each_metal_has)": "Ga at 1.87 Å (5 O), In at 2.04 Å (4 O), In at 2.07 Å (6 O)", "from_the_defect_Å": 2.73, "in_the_perfect_film": "Ga at 1.88 Å (5 O), In at 2.01 Å (4 O), In at 2.09 Å (6 O)", "moved_from_there_Å": 0.15, "in_the_perfect_film_in_r²SCAN": {"C_Q_MHz": 5.88, "η": 0.55}, "C_Q_MHz": {"r²SCAN": 6.14, "LAK": 5.68, "HSE06": 6.42}, "η": {"r²SCAN": 0.28, "LAK": 0.28, "HSE06": 0.28}}, {"nucleus": "⁷¹Ga of atom 69", "is": "the nearest metal to an H on metal", "neighbours": "O at 1.83, 1.84 and 1.87 Å; H at 1.62 Å; nearest metal Ga at 3.08 Å", "from_the_defect_Å": 1.62, "in_the_perfect_film": "O at 1.81, 1.85, 1.87 and 1.94 Å; nearest metal Ga at 2.70 Å", "moved_from_there_Å": 1.05, "in_the_perfect_film_in_r²SCAN": {"C_Q_MHz": 16.8, "η": 0.71}, "C_Q_MHz": {"r²SCAN": 8.8, "LAK": 8.9, "HSE06": 9.2}, "η": {"r²SCAN": 0.94, "LAK": 0.93, "HSE06": 0.95}}], "other_atoms_within_4_Å": {"columns": "the atom (and its neighbours), its distance from the defect in Å, C_Q in MHz in the perfect film in r²SCAN, the same here in r²SCAN, LAK and HSE06, and η here in r²SCAN", "rows": ["In 3 (4 O and 1 H, was 4 O) 2.02 -331 -283 -281 -302 0.33", "O 151 (Ga3) 2.61 4.46 5.22 4.82 5.43 0.48", "O 136 (InGa2) 2.65 -4.13 -3.46 -3.27 -3.58 0.49", "O 72 (InGa2) 2.65 -3.99 -4.25 -4.09 -4.35 0.95", "O 132 (InGa2) 2.73 5.08 4.79 4.33 5.07 0.92", "O 129 (InGa2) 2.84 5.17 5.20 4.81 5.43 0.48", "O 80 (Ga3) 2.90 6.57 6.52 6.19 6.66 0.27", "In 8 (6 O) 3.34 -132 -138 -136 -146 0.50", "O 135 (InGa2) 3.41 6.35 6.42 6.01 6.64 0.22", "Ga 17 (5 O) 3.44 -15.4 14.5 14.6 15.0 0.60", "Ga 27 (5 O) 3.50 -10.8 -10.8 -10.9 -11.3 0.83", "Ga 60 (5 O) 3.60 22.2 -21.3 -21.4 -22.0 0.91", "In 5 (6 O) 3.62 103 121 119 129 0.25", "O 150 (In3Ga) 3.69 3.16 2.81 2.74 2.86 0.89", "O 172 (InGa2) 3.82 4.58 4.65 4.37 4.82 0.71", "Ga 48 (5 O) 3.85 18.7 17.4 17.4 17.8 0.79", "Ga 46 (4 O) 3.96 25.9 27.8 28.0 28.6 0.42"]}, "run_times": ["r²SCAN ground state, with core levels and field gradients, in VASP, 2 runs (180 to 181 atoms): 538 to 568 s each on 16 vCPUs (Intel Xeon).", "LAK ground state, with core levels and field gradients, in VASP (181 atoms): 1,786 s on 16 vCPUs (Intel Xeon).", "HSE06 ground state, with core levels and field gradients, in VASP (181 atoms): 3,189 s on 16 vCPUs (AMD EPYC)."]}